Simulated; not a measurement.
{"formula": "Ca2Pt6BP", "space_group": "Pmmn", "property": "Bader charges", "method": {"name": "r²SCAN, with Bader's analysis of the density", "program": "our DFT code", "known_error": "In our tests on over 100 crystals, our DFT code's and VASP's mean charges of an element differed by 0.01 e in the median, and by about 0.3 e at most, in perchlorates, where our DFT code's match a calculation with all the electrons."}, "notes": ["Sites are numbered by element in the order of the structure's list, and are given only where an element's atoms differ by 0.05 e or more.", "A Bader charge is not an oxidation state: in a salt it's usually smaller, and in an alloy it also counts how the atoms share the space.", "Our own script averages the atoms' charges, and gives any maximum of the density on a bond between two like atoms of a non-metal or metalloid to those atoms.", "Electrons between the atoms, as in an electride, count as an atom's unless the density has a maximum there.", "The values leave out spin–orbit coupling."], "structure": {"origin_choice": 2, "cell": {"a": 5.701, "b": 8.425, "c": 7.117}, "sites": [["Ca", "4e", 0.25, 0.0348, 0.2206], ["Pt", "4e", 0.25, 0.5042, 0.6573], ["Pt", "4f", 0.5093, 0.25, 0.9334], ["Pt", "4f", 0.5114, 0.25, 0.5174], ["B", "2a", 0.25, 0.25, 0.7223], ["P", "2b", 0.25, 0.75, 0.8009]], "relaxed_in": "r²SCAN", "starting_structure": "a calculated one from the Alexandria database"}, "values": {"mean_charges_e": {"Ca": 1.45, "Pt": -0.55, "B": 0.28, "P": 0.1}, "charges_of_unlike_sites_e": {"Pt1": -0.48, "Pt2": -0.71, "Pt3": -0.45}, "mean_basin_volumes_Å3": {"Ca": 12.5, "Pt": 21.1, "B": 5.8, "P": 13.7}}, "ground_state": {"method": "r²SCAN", "program": "our DFT code", "energy_above_hull_meV_per_atom": 52, "magnetic_order": "none"}, "run_times": {"this_property": ["Our DFT code, r²SCAN single point with Bader charges (20 atoms, 240 k-points): 44 s on 16 vCPUs (Intel Xeon)."]}}